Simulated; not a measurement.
{"formula": "Ba5Cr5O14", "space_group": "C2/m", "property": "vacancy", "of": {"defect": "Ba vacancy", "charge": 0}, "method": {"name": "r²SCAN+U (U = 1 eV on Cr) supercell, relaxed in a fixed cell", "program": "dft", "known_error": ""}, "notes": ["Only the neutral defect was calculated, though in a crystal with a gap a charged one may cost less.", "An element's sites are numbered in the order in which the structure lists them.", "The remaining notes are on the crystal's structure and ground state.", "In our tests on oxides, the gap in r²SCAN with a U missed measured ones by 0.5 eV on average, and was about as often too wide as too narrow.", "r²SCAN+U can choose the wrong magnetic order, or give one to a crystal that really has none.", "With a U, an order of the d orbitals can distort a crystal far more than it really does."], "values": {"formation_energy_with_its_atom_put_in_its_element_eV": null, "element_as": null, "change_of_net_moment_muB": null}, "structure": {"cell": {"a": 9.958, "b": 5.726, "c": 11.945, "beta": 90.3}, "sites": [["Ba", "2a", 0, 0, 0], ["Ba", "4i", 0.332, 0, 0.5781], ["Ba", "4i", 0.3346, 0, 0.2304], ["Cr", "2c", 0, 0, 0.5], ["Cr", "4i", 0.0038, 0, 0.2899], ["Cr", "4i", 0.332, 0, 0.8665], ["O", "4i", 0.1529, 0, 0.3972], ["O", "4i", 0.1658, 0, 0.8064], ["O", "4i", 0.3324, 0, 0.008], ["O", "8j", 0.0723, 0.2241, 0.6004], ["O", "8j", 0.0842, 0.2498, 0.1918]], "relaxed_in": "r²SCAN+U (U = 1 eV on Cr)", "starting_structure": "a calculated one from the Materials Project"}, "ground_state": {"method": "r²SCAN+U", "program": "dft", "energy_above_hull_meV_per_atom": 0, "magnetic_order": "ferrimagnetic"}, "notes_on_the_results": {"notes": ["Its energy isn't settled. It changes the moments of atoms over 5.7 Å away by up to 0.7 μB, so the supercell has left the crystal's magnetic state. It changes how the orbitals are filled over 5.7 Å away, so the supercell has left the crystal's state. In a supercell of 96 atoms that repeats every 11.5 Å, the calculation gave 6.21 eV for the vacancy on Ba1, against bcc Ba (space group Im-3m). Relaxed again without the vacancy, the supercell stays 0.12 eV above the undistorted crystal, so the vacancy is set against the undistorted one, with only 0.05 eV taken off for that. The cell's net moment changed by 2.00 μB. A lone vacancy's energy in this crystal may be very different, so nothing here counts as a value. A learned potential (PET-OMat) gave DFT its first guess. Two further starting structures for DFT, on one of the sites, had a new bond between two of the vacancy's anions. One of those gave the lowest form, though those anions moved apart again. Such a starting structure might lower another site too.", "The remaining notes are on the crystal's structure and ground state.", "The crystal's structure is within 0.1 Å of space group P-3m1.", "The crystal's relaxation began in space group P-3m1 with 24 atoms in the primitive cell, and didn't keep that symmetry."]}, "run_times": {"this_property": ["The learned potential PET-OMat, relaxations of a supercell with a vacancy (95 atoms, 3 defect positions): 2.4 min on 16 vCPUs (Intel Xeon).", "r²SCAN+U relaxation in a fixed cell, 17 runs (9 k-points, spin-polarised): from 3.8 min (95 atoms, 10 steps) to 22 min (95 atoms, 23 steps) on 16 vCPUs, summing to 3.8 h.", "r²SCAN+U single point, 4 runs (spin-polarised): from 18 s (24 atoms, 36 k-points) to 6.2 min (95 atoms, 36 k-points) on 16 vCPUs, summing to 10 min.", "Together these used 64 vCPU-hours.", "Its runs, timed or not, include those on the perfect crystal, but not any shared ones behind its element's energy."]}}